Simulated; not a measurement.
{"formula": "KGe3TaO9", "space_group": "P-6c2", "property": "surface energy and band edges", "of": {"face": "(1 0 -1 1)", "terminations": ["half a plane of O, with O at 0.18 Å, O at 0.34 Å and Ge2O2 at 0.48 Å beneath it as cut", "half a plane of O, with KO2 at 0.64 Å beneath it as cut"]}, "method": {"name": "r²SCAN on a slab", "program": "dft"}, "notes": ["The cut leaves half of one plane on each side, and a face that ends in a whole plane can have very different values.", "The cut breaks 10.8 K–O (2.93 to 3.56 Å), 3.6 Ge–O (1.73 to 1.76 Å) and 2.4 Ta–O (1.97 Å) bonds per nm², for the two new faces together.", "The slab's two sides differ, so its energy and stress are their means, and any pair of numbers is in the order of the terminations.", "The slab is bare and stoichiometric. A learned potential (PET-OMat) chose its cut.", "The values leave out spin–orbit coupling.", "The remaining notes are on the crystal's structure and ground state.", "In a wide-gap oxide of Ti, V, Nb, Ta, Mo or W, the gap in r²SCAN is typically 0 to 15% below the measured edge of absorption, by our tests."], "caution": "Some of these results are doubtful; see the notes after them.", "structure": {"cell": {"a": 6.99, "c": 10.215}, "sites": [["K", "2a", 0, 0, 0], ["Ge", "6k", 0.4485, 0.0429, 0.25], ["Ta", "2c", "1/3", "2/3", 0], ["O", "6k", 0.4013, 0.2676, 0.25], ["O", "12l", 0.1066, 0.429, 0.1099]], "relaxed_in": "r²SCAN", "starting_structure": "a measured one from the Crystallography Open Database", "slab": {"atoms": 168, "thickness_A": 15.6, "surface_cell": {"a": 12.38, "b": 13.98, "gamma": 106.4}}}, "values": {"mean_surface_energy_J_per_m2": null, "ionisation_energy_eV": null, "electron_affinity_eV": null}, "ground_state": {"method": "r²SCAN", "program": "dft", "energy_above_hull_meV_per_atom": 12, "magnetic_order": "none"}, "notes_on_the_results": {"notes": ["As cut, the slab has an electric field inside, from a polar cut or from charge that passes between its sides, and it wasn't relaxed. Another termination of this face needn't have one. Such a field tilts a slab's levels, and makes its energy depend on its thickness. So its figures are unreliable, and none is given as a value."], "on_the_method": {"known_error": "None applies, since it gives no value."}}, "run_times": {"this_property": ["The learned potential PET-OMat, first guess at the structure, which DFT may not use (28 atoms): 14 s on 4 vCPUs (AMD EPYC).", "The learned potential PET-OMat, screening and relaxations of candidate slabs, 8 runs: from 8 s (at most 128 atoms) to 18 min (at most 128 atoms, 9 faces) on 16 vCPUs, summing to 57 min.", "r²SCAN single point, 31 runs: from 15 s (56 atoms, 18 k-points) to 17 min (224 atoms, 18 k-points, cell with vacuum) on 16 vCPUs (AMD EPYC), summing to 2.6 h.", "r²SCAN single point, 3 runs (28 atoms): from 32 s (28 k-points) to 48 s (42 k-points) on 4 vCPUs (AMD EPYC), summing to 1.9 min.", "r²SCAN relaxation in a fixed cell, 3 runs (cell with vacuum): from 6.2 min (140 atoms, 2 k-points, 26 steps) to 21 min (224 atoms, 8 k-points, 14 steps) on 16 vCPUs, summing to 35 min.", "r²SCAN single point with band energies (224 atoms, 18 k-points, bands at 10 k-points, cell with vacuum): 11 min on 32 vCPUs (AMD EPYC).", "r²SCAN single point with band energies (28 atoms, 18 k-points, bands at 1 k-point): 15 s on 4 vCPUs (AMD EPYC).", "HSE06 single point with band energies (28 atoms, 18 k-points, bands at 1 k-point): 38 s on 16 vCPUs (AMD EPYC).", "Together these used 72 vCPU-hours.", "These runs were for 9 cuts of its faces together."]}}